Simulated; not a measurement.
{"formula": "Y10Al3Sb3", "space_group": "P-62m", "property": "electric field gradients and quadrupole couplings", "method": {"name": "r²SCAN", "program": "dft", "known_error": "In our tests on 74 crystals, none a known magnet or with a U, 83 quadrupole couplings lay typically 10% from the measured ones, but small ones can be far off, and in four salts with nearly degenerate d orbitals Fe's Mössbauer splittings were mostly 1.6 to 3 times too large."}, "notes": ["The gradients are for atoms at rest. Vzz is the tensor's principal value of largest size. A coupling is the size of eQVzz/h, for the isotope's tabulated quadrupole moment Q (Stone, IAEA, INDC(NDS)-0833, 2021). A site's number counts its element's sites in the structure's order.", "Spin–orbit coupling is left out, which can move the gradients at and beside Sb. In our tests it moved some heavy elements' by next to nothing, and Bi's in Bi₂Se₃ by over half.", "The gradients are those of the magnetic state, whose order, uneven filling of the orbitals or slight distortion can give a site a gradient or an asymmetry that the structure's symmetry forbids. Where it makes a site's atoms differ, the largest is given. An NQR line leaves out the hyperfine field of that order, which would split it."], "caution": "Some of these results are doubtful; see the notes after them.", "structure": {"cell": {"a": 8.852, "c": 6.527}, "sites": [["Y", "3f", 0.2394, 0, 0], ["Y", "3g", 0.7601, 0, 0.5], ["Y", "4h", "1/3", "2/3", 0.2422], ["Al", "3f", 0.6048, 0, 0], ["Sb", "3g", 0.3961, 0, 0.5]], "relaxed_in": "r²SCAN", "starting_structure": "a guess, made by putting other elements into another crystal's structure, and relaxing or resizing it with learned potentials"}, "values": {"sites": {"Y1": {"Vzz_1e21_V_per_m2": -7.24, "asymmetry": 0.83}, "Y2": {"Vzz_1e21_V_per_m2": 1.89, "asymmetry": 0.27}, "Y3": {"Vzz_1e21_V_per_m2": 0.61, "asymmetry": 0.0}, "Al": {"Vzz_1e21_V_per_m2": 2.08, "asymmetry": 0.19, "isotope": "27Al", "quadrupole_coupling_size_MHz": 7.37, "highest_NQR_line_MHz": 2.19}, "Sb": {"Vzz_1e21_V_per_m2": 10.1, "asymmetry": 0.26, "Vzz_axis": "along c", "isotope": "121Sb", "quadrupole_coupling_size_MHz": 133, "highest_NQR_line_MHz": 39.3}}}, "ground_state": {"method": "r²SCAN", "program": "dft", "energy_above_hull_meV_per_atom": 0, "magnetic_order": "ferromagnetic", "kind_of_order_is_decided_in_this_method": false}, "notes_on_the_results": {"notes": ["By Löwdin's projections, Sb's p orbital along the axis of Vzz holds 1.24 electrons, and the two across it 1.31 each on average. These counts move charge from anions to cations, so they compare only between sites with like neighbours, and to about 0.03 electron. In our tests an imbalance of under 0.2 electron followed the gradient poorly.", "At Y1, Y2, Y3 and Al, a coarser mesh of k-points may change the gradient by up to a quarter, or by 0.04 × 10²¹ V/m² where it is small.", "Where the asymmetry is near 1, Vzz's sign and axis say little.", "The remaining notes are on the crystal's structure and ground state.", "The magnetic order is undecided, since the lowest states are too close to rank with confidence. DFT often gives a metal weak moments that the real one lacks, so this one's may not be real."]}, "run_times": {"this_property": ["r²SCAN single point with electric field gradients, 2 runs (16 atoms, spin-polarised): 70 s (288 k-points) and 1.7 min (640 k-points) on 16 vCPUs (AMD EPYC).", "r²SCAN single point (16 atoms, 288 k-points, spin-polarised): 91 s on 16 vCPUs (AMD EPYC).", "Together these used 70 vCPU-minutes."]}}